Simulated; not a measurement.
{"formula": "Ba4SrSn5O15", "space_group": "P4/mmm", "property": "Seebeck coefficient against doping and temperature", "of": {"carriers": "electrons"}, "method": {"name": "Boltzmann equation at a constant relaxation time, on r²SCAN's bands with spin–orbit coupling", "program": "The DFT code and BoltzTraP2 26.3.1", "known_error": "In our only tests with gaps over 1 eV in r²SCAN, on three oxides and TiCoSb, whose gaps reach 2.2 eV, it fell short of all 14 measured coefficients, typically by a third. Our checks add no k-points between the lines that a note describes, so a value can occasionally be off by several times what they show, above all where many bands cross near an edge, as in a supercell."}, "notes": ["Each mass is that of one parabolic band with as many electrons and the same conductivity or Seebeck coefficient.", "The values without an axis are for grains of all orientations side by side.", "While one sign of carrier conducts, the coefficient depends on how the relaxation time changes with energy, and not on its length. The second set of values has scattering in proportion to the density of states, which in doped crystals missed measurements by more, nearly always falling short, and sometimes had the wrong sign.", "The highest power factor is sought among the dopings of 10¹⁷ to 10²¹ per cm³ that give the coefficient the carriers' own sign, and leave the Fermi level within 0.5 eV of the gap.", "Doping only moves the Fermi level in the static crystal's bands, which is crude at 10²¹ per cm³. Phonon drag and polarons are left out, and whether the crystal can be so doped or so heated isn't calculated.", "The remaining notes are on the crystal's structure and ground state.", "The gap of an oxide of Zn, Cd, In or tetravalent Sn in r²SCAN is often half the real one."], "caution": "Some of these results are doubtful; see the notes after them.", "structure": {"cell": {"a": 4.117, "c": 20.585}, "sites": [["Ba", "2g", 0, 0, 0.1979], ["Ba", "2g", 0, 0, 0.3994], ["Sr", "1a", 0, 0, 0], ["Sn", "1d", 0.5, 0.5, 0.5], ["Sn", "2h", 0.5, 0.5, 0.098], ["Sn", "2h", 0.5, 0.5, 0.2989], ["O", "1c", 0.5, 0.5, 0], ["O", "2e", 0, 0.5, 0.5], ["O", "2h", 0.5, 0.5, 0.1985], ["O", "2h", 0.5, 0.5, 0.3995], ["O", "4i", 0, 0.5, 0.0963], ["O", "4i", 0, 0.5, 0.2988]], "relaxed_in": "r²SCAN", "starting_structure": "a calculated one from the Materials Project"}, "values": {"net_doping_per_cm3": [1e+18, 1e+19, 1e+20, 1e+21], "seebeck_coefficient_microvolt_per_K": {"300 K": [-292, -119, -24, null], "600 K": [-380, -191, -52, null], "900 K": [-431, -238, -80, null]}, "seebeck_coefficient_with_scattering_by_density_of_states_microvolt_per_K": {"300 K": [-247, -84, -13, null], "600 K": [-331, -147, -29, null], "900 K": [-381, -190, -47, null]}, "seebeck_coefficient_by_axis_microvolt_per_K": {"a": {"300 K": [-292, -119, -32, null], "600 K": [-382, -194, -61, null], "900 K": [-436, -244, -88, null]}, "c": {"300 K": [-291, -118, -3, null], "600 K": [-375, -185, -23, null], "900 K": [-418, -223, -53, null]}}, "conductivity_over_relaxation_time_1e18_per_ohm_m_s": {"300 K": [0.13, 1.3, 10, null], "600 K": [0.13, 1.2, 10, null], "900 K": [0.12, 1.2, 9.8, null]}, "conductivity_over_relaxation_time_by_axis_1e18_per_ohm_m_s": {"a": {"300 K": [0.13, 1.3, 11, null], "600 K": [0.13, 1.3, 11, null], "900 K": [0.12, 1.2, 11, null]}, "c": {"300 K": [0.13, 1.3, 8.1, null], "600 K": [0.12, 1.2, 7.5, null], "900 K": [0.11, 1.1, 7.1, null]}}, "undoped_seebeck_coefficient_microvolt_per_K": {"900 K": -770}, "undoped_seebeck_coefficient_with_scattering_by_density_of_states_microvolt_per_K": {"900 K": -861}, "undoped_seebeck_coefficient_by_axis_microvolt_per_K": {"a": {"900 K": -738}, "c": {"900 K": -845}}, "undoped_conductivity_over_relaxation_time_1e18_per_ohm_m_s": {"900 K": 0.00048}, "undoped_conductivity_over_relaxation_time_by_axis_1e18_per_ohm_m_s": {"a": {"900 K": 0.0005}, "c": {"900 K": 0.00043}}, "undoped_carriers_of_each_sign_per_cm3": {"900 K": 3700000000000000.0}, "fermi_level_above_the_conduction_band_bottom_eV": {"300 K": [-0.02, 0.07, 0.34, null], "600 K": [-0.1, 0.04, 0.34, null], "900 K": [-0.2, 0.0, 0.33, null]}, "conductivity_mass_in_electron_masses": {"300 K": [0.21, 0.22, 0.27, null], "600 K": [0.22, 0.23, 0.28, null], "900 K": [0.23, 0.24, 0.29, null]}, "seebeck_mass_in_electron_masses": {"300 K": [0.21, 0.21, 0.17, null], "600 K": [0.21, 0.21, 0.19, null], "900 K": [0.2, 0.2, 0.2, null]}, "highest_power_factor_over_relaxation_time_1e10_W_per_m_K2_s": {"300 K": 1.9, "600 K": 4.9, "900 K": 8.0}, "doping_at_that_power_factor_per_cm3": {"300 K": 8e+18, "600 K": 2e+19, "900 K": 3e+19}, "seebeck_coefficient_at_that_power_factor_microvolt_per_K": {"300 K": -134, "600 K": -144, "900 K": -152}, "gap_of_these_bands_eV": 1.63}, "ground_state": {"method": "r²SCAN", "program": "dft", "energy_above_hull_meV_per_atom": 7, "magnetic_order": "none"}, "notes_on_the_results": {"notes": ["The bands have a gap of 1.63 eV, against a gap of 1.62 eV without spin–orbit coupling.", "The sums count the calculated bands' states within 1.2 eV of the band edges, with BoltzTraP2's limit on the Fermi function's argument (fd._FD_XMAX) set to 60. For the second set, our script finds the mean squared velocity at each energy in bins of 0.005 meV, on up to eight randomly shifted k-meshes.", "BoltzTraP2 interpolated the bands from 585 k-points that symmetry leaves distinct, and misses further points near the edges by about 1 meV. The crystal's lattice planes lie up to 20.6 Å apart, so each k-point near a band edge was put on a line of 16 across the zone, at right angles to those planes. As a check, the sums were repeated with lines of half as many, and with a Fourier series that is smoother from one line to the next, each time with other random shifts. That changes the given tables of Seebeck coefficients and conductivities by 3% or less, with a coefficient's size taken as at least 86 μV/K and at most 500.", "The undoped values hang on the gap, and the coefficient above all on the assumption that electrons and holes have the same relaxation time. At 900 K they hold only for a perfect crystal, since a real one's defects can outnumber so few carriers. At 300 and 600 K so few carriers cross the gap that they aren't given.", "A null Seebeck coefficient at one doping is where the Fermi level would lie over 0.5 eV beyond the gap, which wasn't calculated."]}, "run_times": {"this_property": ["r²SCAN+SOC single point with band energies, 3 runs (25 atoms, 32 k-points): from 32 s (bands at 25 k-points) to 2.7 min (bands at 100 k-points) on 16 vCPUs (Intel Xeon), summing to 4.0 min.", "r²SCAN+SOC single point with band energies, 3 runs (25 atoms, 32 k-points): from 2.0 min (bands at 162 k-points) to 2.3 min (bands at 163 k-points) on 16 vCPUs (Intel Xeon), summing to 6.3 min.", "BoltzTraP2, band interpolation and Boltzmann transport, 3 runs (25 atoms, 23 bands): from 18 s (325 irreducible k-points) to 51 s (585 irreducible k-points) on 4 vCPUs (AMD EPYC), summing to 1.9 min.", "Together these used 2.9 vCPU-hours."]}}